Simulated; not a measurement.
{"formula": "Rb2SnBr3Cl", "space_group": "Immm", "property": "effective masses", "method": {"name": "r²SCAN+rVV10 without spin–orbit coupling or phonons, as the bare bands' conductivity masses, averaged over each edge's carriers at 300 K", "program": "The DFT code and BoltzTraP2 26.3.1", "known_error": "In our tests against HSE06 with spin–orbit coupling, r²SCAN's mean masses were 8% off for the electrons of 12 semiconductors and 13% off for the holes of nine, which were mostly too light."}, "notes": ["A carrier's mass is the harmonic mean over directions.", "The distance to the next band is the least at one k-point, among the states within 0.1 eV of the edge.", "Spin–orbit coupling on its heavy atoms can change the masses markedly.", "Values are capped at 50 mₑ. A heavier mass is only rough, and the interpolation's noise can make it far too light.", "Coordinates of k are in the reciprocal axes of the conventional cell.", "The remaining notes are on the crystal's structure and ground state.", "The gap of a halide in r²SCAN+rVV10 is typically 25 to 35% too narrow, by our tests.", "With spin–orbit coupling a gap in r²SCAN+rVV10 is usually too narrow, so it needn't be nearer the real one than the gap without."], "values": {"electron_mass_mₑ": 0.2, "electron_masses_by_direction_mₑ": {"along b": 0.07, "along a": 0.96, "along c": "over 50"}, "electron_density_of_states_mass_mₑ": 1.1, "effective_density_of_conduction_states_at_300_K_per_cm3": 2.7e+19, "conduction_bottom_at": "zone-boundary point k = (0.5, 0.5, 0)", "distance_to_the_next_conduction_band_eV": 0.21, "hole_mass_mₑ": 0.17, "hole_masses_by_direction_mₑ": {"along b": 0.095, "along a": 0.15, "along c": "over 50"}, "hole_density_of_states_mass_mₑ": 0.67, "effective_density_of_valence_states_at_300_K_per_cm3": 1.4e+19, "valence_top_at": "zone-boundary point k = (0.5, 0.5, 0)", "distance_to_the_next_valence_band_eV": 2.42}, "structure": {"cell": {"a": 5.463, "b": 5.696, "c": 17.275}, "sites": [["Rb", "4i", 0, 0, 0.3632], ["Sn", "2a", 0, 0, 0], ["Br", "2d", 0.5, 0, 0.5], ["Br", "4i", 0, 0, 0.1698], ["Cl", "2b", 0, 0.5, 0.5]], "relaxed_in": "r²SCAN+rVV10", "starting_structure": "a calculated one from the Alexandria database"}, "ground_state": {"method": "r²SCAN+rVV10", "program": "dft", "energy_above_hull_meV_per_atom": 65, "magnetic_order": "none"}, "notes_on_the_results": {"notes": ["Electrons, whose edge lies at the zone-boundary point k = (0.5, 0.5, 0): 0.070 mₑ along b, 0.96 along a and 130 along c, with a harmonic mean of 0.20. Their density-of-states mass, with all bands and valleys, is 1.06 mₑ. At the edge's own wavevector, the next band lies 0.29 eV higher. Among the states within 0.1 eV of the edge, that vertical distance falls to about 0.21 eV.", "Holes, whose edge lies at the zone-boundary point k = (0.5, 0.5, 0): 0.095 mₑ along b, 0.15 along a and 3300 along c, with a harmonic mean of 0.17. Their density-of-states mass, with all bands and valleys, is 0.67 mₑ. At the edge's own wavevector, the next band lies 2.52 eV lower. Among the states within 0.1 eV of the edge, that vertical distance falls to about 2.42 eV."]}, "run_times": {"this_property": ["r²SCAN+rVV10 single point with band energies, 2 runs (7 atoms, 36 k-points): 9 s (bands at 1 k-point) and 13 s (bands at 48 k-points) on 4 vCPUs (Intel Xeon).", "r²SCAN+rVV10 single point with band energies, 5 runs (7 atoms, 36 k-points): from 7 s (bands at 128 k-points) to 16 s (bands at 320 k-points) on 16 vCPUs (Intel Xeon), summing to 51 s.", "BoltzTraP2, band interpolation and Boltzmann transport (7 atoms, 3 bands, 664 irreducible k-points): 21 s on 4 vCPUs (AMD EPYC).", "Together these used 16 vCPU-minutes."]}}